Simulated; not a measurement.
{"formula": "MgB7", "space_group": "Imma", "property": "point defect", "of": {"defect": "C on B's site", "site": ["B", "8h", 0, 0.1411, 0.3843]}, "method": {"name": "r²SCAN supercell at one k-point, searched from several starting structures in PBEsol, corrected for its size, and set against HSE06's band edges", "program": "VASP 6.6.1, with our DFT code for the band edges and the permittivity, and pydefect 0.10.1 for the correction", "known_error": "Twenty donors' levels were 0.15 eV from measured ones on average, but the seven deeper than 0.1 eV were 0.4 off and the worst 1.4; formation energies were 0.5 eV off for Schottky and Frenkel pairs, nearly all in halides, and a like calculation of neutral oxygen vacancies was 0.8 eV off."}, "notes": ["Charges from +1 to −1 were calculated, in a supercell of 128 atoms whose images lie 10.1 Å apart. There, at one mean-value k-point, away from Γ, VASP relaxed eleven defect structures with PBEsol, and then, with r²SCAN, the best at each charge that the defect held. A relaxation stops, often at its first step in the second functional, once it is predicted to gain under 4 meV more in the first or 8 meV in the second, and that gain is counted. One that runs out of steps may have up to 50 meV left. The size correction (after Kumagai and Oba) uses a static permittivity of 12 to 63 by axis. Of three sites it is on the one that is lowest at a charge of +1, by 1.17 and 1.51 eV in PBEsol. Its other charges were started only there, and on another site its levels may differ. Of the five sites that B has, only three were calculated.", "The remaining notes are on the crystal's structure and ground state.", "The gap in r²SCAN is typically 20 to 30% too narrow, by our tests."], "caution": "Some of these results are doubtful; see the notes after them.", "structure": {"cell": {"a": 5.957, "b": 10.437, "c": 8.1}, "sites": [["Mg", "4c", 0.25, 0.25, 0.25], ["Mg", "4e", 0, 0.25, 0.6347], ["B", "8h", 0, 0.0825, 0.1761], ["B", "8h", 0, 0.1411, 0.3843], ["B", "8h", 0, 0.1662, 0.9755], ["B", "16j", 0.1557, 0.0637, 0.8368], ["B", "16j", 0.2468, 0.078, 0.0447]], "relaxed_in": "r²SCAN", "starting_structure": "a measured one from the Crystallography Open Database"}, "values": {"host_band_gap_eV": 2.16, "stable_charges": [1, 0], "transition_levels": [{"charges": "+1/0", "above_valence_band_eV": 2.11, "below_conduction_band_eV": 0.05, "kind": "probably a shallow donor"}], "formation_energy_with_fermi_level_at_valence_band_top_eV": {"+1": -0.73, "0": 1.39}, "formation_energy_with_fermi_level_in_mid_gap_eV": 0.35, "growth_for_these_energies": {"favours_the_defect": "most", "chemical_potentials_from_elements_at_0_K_eV": {"C": -0.48, "B": -0.14}, "in_equilibrium_with": ["solid MgB₄ from the Materials Project", "solid MgB₁₂C₂ from the Materials Project"]}, "unpaired_electrons": {"+1": 0, "0": 1}}, "ground_state": {"method": "r²SCAN", "program": "our DFT code", "energy_above_hull_meV_per_atom": 0, "magnetic_order": "none"}, "notes_on_the_results": {"notes": ["Aligned by the mean electrostatic potential, HSE06's valence-band top lies 0.46 eV below r²SCAN's, and its conduction-band bottom 0.02 eV above r²SCAN's, whose gap is 1.68 eV with the supercell's settings. Unless it is said below, a deep level stays put while those edges move, so its depth changes by that edge's shift.", "At a charge of 0 the electron has a wide orbital made of the band's own states, so that electron's energy is counted from the conduction-band bottom, and moves with it from r²SCAN to HSE06.", "At a charge of +1, it has 3 B at 1.68 to 1.70 Å, where B had 3 B at 1.74 to 1.79 Å. At a charge of 0, with one unpaired electron and 51% of the atoms' spin on one B and one C, it has 3 B at 1.64 Å, where B had 3 B at 1.74 to 1.79 Å.", "With the Fermi level at the valence-band top, the formation energy is 3.82 eV at a charge of −1. By these runs that charge is never stable, and in a larger cell the defect may not keep it.", "With the Fermi level less than 0.73 eV above the valence-band top its energy is below zero, so it would form until it had pushed the Fermi level back.", "The level (+1/0) is probably shallow, since nearly all of its depth is the correction for the cell's size. Only the nearest neighbours are listed, so longer bonds may be left out."]}, "run_times": {"this_property": ["Our DFT code, r²SCAN single point (32 atoms, 45 k-points): 5 s on 4 vCPUs (AMD EPYC).", "Our DFT code, HSE06 single point with band energies (32 atoms, 45 k-points, bands at 7 k-points): 78 s on 16 vCPUs (AMD EPYC).", "Our DFT code, r²SCAN single point with band energies (32 atoms, 75 k-points, bands at 4 k-points): 11 s on 4 vCPUs (Intel Xeon).", "Our DFT code, r²SCAN DFPT Γ-point phonons, permittivity and Born charges with their ground state (32 atoms, 72 k-points, further k-points of its own for the field's response): 1.8 min on 16 vCPUs (AMD EPYC).", "Our DFT code, r²SCAN DFPT Γ-point phonons with their ground state (32 atoms, 256 k-points): 62 s on 16 vCPUs (AMD EPYC).", "pydefect, finite-size charge corrections, 10 runs: 3 to 4 s each on 4 vCPUs (AMD EPYC), summing to 31 s.", "Its runs, timed or not, include those on the perfect crystal, and any on an element, but not those behind its hull of competing phases."]}}